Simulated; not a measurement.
{"fragment": "star-C4", "formula": "C4", "abbreviations": {"star-C4": "three bare carbon atoms around a fourth, C4"}, "face": "θ-CuAl₂(001)", "about": "Part of a survey of atoms and small clusters of C, B, Si and P, some with N or O, which a precursor or co-reactant might leave in the thermal atomic layer deposition of CuAl2 on itself. The slab was cut from the crystal at rev-vdW-DF2's lattice (a = 6.044, c = 4.870 Å), and is 7.1 Å thick, with its lowest 55% of atoms held and Al outermost. In rev-vdW-DF2 it had the lowest surface energy of 29 endings of 9 low-index faces that aren't polar, each in its smallest cell, at chemical potentials midway between those of the film's equilibria with its two neighbouring solids. In rev-vdW-DF2's tests of this slab with Cl, CO and an adatom, a finer k-mesh than the energies' moved an energy of adsorption by up to 0.07 eV (5.8%), a wider cell (where the site was the same) by 0.02 eV (1.8%), and more held layers by 0.10 eV (8.0%), where the percentages are of those energies' mean size. The film is taken to be this form of the crystal, though it may grow in another, or be amorphous.", "method": "Plane-wave PAW DFT. rev-vdW-DF2 made the structures and vibrations, from starts that learned potentials proposed, and r²SCAN+rVV10, optB88-vdW and RPBE are single points on those structures. optB88-vdW is close kin to rev-vdW-DF2, so their agreement shows little, and RPBE has no dispersion, so it binds large fragments too weakly. A star marks what is adsorbed. Each fragment is alone in its cell on a clean face, where a film that grows is crowded and rough. Energies are electronic, with no zero-point energy unless they say so. The slab is Al64Cu24, with its lowest 48 atoms held, in a cell of 1.46 nm² by 22.5 Å, with a dipole correction. Its k-mesh is 3×3 for structures and 3×3 for energies, which are extrapolated from a Gaussian smearing of 0.2 eV. Each energy had a search for lower electronic states. rev-vdW-DF2's also tested for a magnet, and the other methods have spin only where it found one. Free molecules and solids were relaxed in rev-vdW-DF2 too, in cells and meshes of their own, and each method has one cutoff for them and the slab. Atoms count as bonded within 1.22 times the sum of their covalent radii plus 0.1 Å, and hollows of different stacking aren't told apart. Wavenumbers are with the slab held still, so by the reduced mass the stretch of a bond to one of its atoms is too low, by up to about half where that atom is much the lighter.", "search": "The learned potential PET-MAD relaxed 112 starts, which were made by docking it at random sites. It then tried 64 changes to the lowest. Another learned potential relaxed 144 more starts. DFT relaxed 2 of the proposed structures.", "known_errors": ["Against 9 binding energies of H, O and small molecules on Ru, Rh and Ir, derived from measurements, the mean absolute error was 0.33 eV (29% of the mean size) in rev-vdW-DF2, 0.49 (43%) in r²SCAN+rVV10, 0.33 (29%) in optB88-vdW and 0.29 (25%) in RPBE. In rev-vdW-DF2, all of them were too strong. RPBE's error is mostly that of NH₃ and two alkanes, which it binds too weakly or not at all. In rev-vdW-DF2, 7 differences between them of over 0.2 eV (0.61 on average) were 25% off, and 100% had the right sign. So rev-vdW-DF2 missed our pass mark (0.2 eV and 25%, with differences under 50% off and 85% right in sign). Trends between faces are barely tested. No measured case had a halogen, a precursor or a large ligand, or was on Mo or a compound.", "No measured case had B, Si, P, a bare cluster or a C–C scission, and the error in an energy of formation grows with each atom.", "A random 75 early fragments were searched again, about three times as hard and from another seed. In rev-vdW-DF2 that found a state over 0.1 eV lower (3% of a mean formation energy) in 6 of them, by at most 0.8 eV. The larger ones among them had had about 50 to 65 starts on PET-MAD, where later ones have 112."], "first_starts_that_became_something_else_on_PET-MAD": {"CCCC*": 54, "cyclo[C(C)CC]*": 23, "CCC* + C*": 1}, "formation_energy_eV": {"reaction": "4 CH4(g) → star-C4* + 8 H2(g)", "rev-vdW-DF2": 8.43, "r²SCAN+rVV10": 9.3, "optB88-vdW": 8.16, "RPBE": 9.57, "range": "1.41 eV, 16% of their mean size (1.14 eV without RPBE)", "signs": "agree"}, "formation_energy_per_atom_eV": {"rev-vdW-DF2": 2.11, "r²SCAN+rVV10": 2.32, "optB88-vdW": 2.04, "RPBE": 2.39}, "in_rev-vdW-DF2": {"bonded": "C to 3 Al and 1 Cu; C to 2 Al and 1 Cu (×2); C to 3 Al", "bonds_to_the_slab_Å": {"C1–Al(s)": [2.02, 2.08, 2.19], "C1–Cu(s)": [2.28], "C2–Cu(s)": [2.22], "C2–Al(s)": [2.34, 2.38], "C3–Al(s)": [1.98, 2.01, 2.07], "C4–Al(s)": [1.93, 1.99], "C4–Cu(s)": [2.12]}, "own_bonds_Å": {"C1–C2": 1.47, "C2–C3": 1.5, "C2–C4": 1.44}, "bader_charge_e": -5.21, "bader_charges_e": {"C1": -1.75, "C2": -0.09, "C3": -1.89, "C4": -1.49}, "work_function_eV": {"clean": 4.06, "with_it": 4.24}, "d_band_centre_of_the_bonded_atoms_when_clean_eV": -3.8, "largest_move_of_a_slab_atom_Å": 1.47, "wavenumbers_cm-1": "251 295 314 364 412 507 586 629 726 897 1002 1148", "structure_Å": "C1 0.00 0.00 0.64; C2 0.90 -1.12 0.95; C3 2.36 -0.95 1.21; C4 0.47 -2.49 0.77; Cu(s) 0.05 -1.52 -1.06; Al(s) 1.91 0.98 1.09; Al(s) -1.95 -0.39 0.29; Al(s) -0.40 1.89 -0.11; Al(s) 2.41 -2.95 0.69; Al(s) 3.85 -0.67 -0.11; Al(s) -0.88 -3.74 0.19"}, "notes_on_the_results": {"doubts": ["It moves an atom of the slab by 1.47 Å, so it doesn't simply lie on the face as that was cut."]}, "run_times": ["a search for a fragment's poses with the learned potential PET-MAD (92 atoms): 596 s on 16 vCPUs (AMD EPYC).", "relaxations with a learned potential, and not DFT (92 atoms): 26 s on one shared H100.", "rev-vdW-DF2 relaxation of a slab, 3 runs (88 to 92 atoms): 45 to 203 s each on 16 vCPUs (AMD EPYC, Intel Xeon).", "rev-vdW-DF2 single point on a slab, with a search for lower electronic states, 3 runs (88 to 92 atoms): 23 to 241 s each on 16 vCPUs (AMD EPYC).", "r²SCAN+rVV10 single point on a slab, with a search for lower electronic states, 2 runs (88 to 92 atoms): 96 to 114 s each on 16 vCPUs (AMD EPYC).", "optB88-vdW single point on a slab, with a search for lower electronic states, 2 runs (88 to 92 atoms): 29 to 36 s each on 16 vCPUs (AMD EPYC).", "RPBE single point on a slab, with a search for lower electronic states, 2 runs (88 to 92 atoms): 28 to 36 s each on 16 vCPUs (AMD EPYC).", "rev-vdW-DF2 force constants of an adsorbate by finite differences in the DFT code (92 atoms): 2,622 s on 16 vCPUs (Intel Xeon)."]}